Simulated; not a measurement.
{"material": "amorphous Ge₁₀Se₈₀Te₁₀", "nominal_atomic_percent": {"Ge": 10.0, "Se": 80.0, "Te": 10.0}, "how_its_cells_were_made": "A learned potential (a NEP) cooled 6 melts of about 100 atoms (starting temperature 1200 K) at 0.7 K/ps, under 0.3 GPa, and another, PET-MAD, annealed them. VASP, in r²SCAN+rVV10 without spin, then relaxed each glass's atoms and volume at 0 K. The melts were cooled under a load, which was chosen to bring six trial glasses near their measured densities. So fast a quench leaves more disorder than a real glass has, and the composition may really crystallise or unmix.", "cell": "Number 4 of 6. One cell's values scatter about the glass's.", "atoms_in_the_cell": {"Ge": 10, "Se": 80, "Te": 10}, "structure": {"method": "A learned potential's quench, last relaxed in r²SCAN+rVV10 by our DFT code.", "cubic_cell_side_angstrom": 14.684, "positions_angstrom": {"Ge": [[13.58, 0.09, 3.88], [2.07, 13.44, 10.73], [10.64, 4.87, 14.11], [0.92, 2.27, 11.41], [4.11, 6.67, 12.57], [4.36, 10.37, 7.45], [4.63, 13.56, 8.94], [7.33, 5.75, 13.12], [0.23, 4.49, 9.27], [2.64, 10.11, 4.34]], "Se": [[0.75, 11.21, 3.44], [7.34, 8.92, 5.7], [12.73, 9.51, 10.39], [9.74, 14.58, 11.18], [11.12, 2.66, 13.31], [13.51, 1.98, 0.77], [0.24, 1.68, 2.68], [13.78, 9.53, 4.03], [4.94, 8.33, 14.06], [2.53, 9.48, 8.72], [6.67, 12.78, 4.84], [0.43, 7.53, 11.91], [14.56, 12.16, 14.42], [1.1, 6.59, 9.11], [10.57, 6.3, 12.21], [8.36, 8.52, 9.94], [0.07, 9.91, 0.48], [5.82, 3.78, 9.71], [3.22, 10.04, 10.9], [2.55, 2.12, 5.32], [3.73, 11.78, 5.62], [4.04, 9.33, 2.58], [5.62, 13.99, 1.62], [2.19, 4.25, 6.26], [5.36, 8.31, 6.87], [9.91, 8.49, 8.14], [7.11, 7.9, 2.08], [5.64, 0.56, 7.58], [14.52, 9.15, 6.2], [7.08, 8.16, 13.07], [6.38, 3.79, 7.44], [8.72, 5.16, 11.27], [7.93, 0.21, 7.91], [0.78, 1.09, 6.62], [4.26, 14.27, 11.2], [5.85, 2.43, 4.03], [0.54, 13.83, 5.34], [5.25, 4.65, 13.23], [7.29, 7.06, 4.25], [12.04, 5.5, 1.24], [9.22, 4.07, 3.83], [12.38, 12.97, 2.79], [1.87, 5.89, 12.86], [1.96, 8.25, 5.7], [13.72, 3.71, 11.21], [3.13, 3.9, 2.03], [12.52, 13.09, 0.46], [4.92, 7.21, 10.4], [12.11, 1.64, 4.94], [13.41, 3.98, 7.5], [8.62, 1.44, 9.84], [6.32, 11.94, 2.7], [8.09, 1.99, 3.67], [12.01, 7.78, 8.86], [9.56, 11.76, 6.77], [10.31, 10.34, 12.72], [12.05, 11.55, 9.61], [8.82, 10.92, 14.46], [1.49, 11.37, 11.72], [3.91, 5.24, 9.6], [2.2, 2.56, 13.41], [5.96, 11.59, 8.7], [2.36, 13.19, 8.4], [0.01, 4.88, 5.71], [7.63, 1.78, 13.96], [0.13, 0.0, 11.4], [5.31, 13.19, 14.19], [8.45, 4.88, 0.37], [11.24, 0.27, 6.62], [13.76, 8.3, 13.74], [11.52, 10.87, 5.83], [7.89, 5.6, 7.2], [9.2, 13.22, 14.57], [5.41, 3.58, 1.93], [1.95, 2.75, 9.35], [2.6, 5.81, 3.31], [13.78, 12.48, 8.19], [9.75, 1.63, 0.23], [8.94, 13.32, 5.08], [9.38, 7.87, 1.4]], "Te": [[14.14, 4.39, 0.3], [10.22, 10.02, 2.46], [12.96, 0.16, 8.53], [8.77, 10.88, 10.77], [1.85, 0.06, 14.25], [7.56, 14.12, 12.75], [9.93, 4.44, 6.23], [10.82, 8.62, 4.81], [2.77, 0.15, 2.08], [2.31, 7.73, 1.66]]}}, "density": {"method": "The volume that VASP's r²SCAN+rVV10 gave after the learned potential's quench.", "known_error": "It was about 4% under the measured density in 32 chalcogenide glasses and films.", "g_per_cm3": 4.36}, "thermal_conductivity": {"method": "Calculated by the harmonic theory of Allen and Feldman, in r²SCAN+rVV10 without spin, by our plane-wave PAW DFT code. That relaxed the cell's atoms again at its volume, to 0.003 eV/Å, and found its force constants by perturbation theory, at 300 eV and Γ. They were interpolated to 4×4×4 wavevectors, with the long-ranged forces of the Born charges. A mode's diffusivity sums its couplings to the others by the heat flux, and we gave that sum's delta function a Gaussian's standard deviation of 0.34 meV, which is four spacings of the lower half of the modes. The modes have Bose–Einstein statistics, and the structure is frozen at every temperature. Anharmonicity, the long free paths of sound waves, any electrons' heat and a film's interfaces are left out.", "known_error": "It usually reads low, and it failed its check on changes. For about 35 chalcogenide glasses and films at room temperature, it gave a median of about 0.75 of the measured value, and 0.6 to 1.15 for eight in ten. Most bulk selenides read about 0.7, as did Ge₂Sb₂Te₅, the best-measured film, while one laboratory's films and two Te-rich glasses mostly read high. It followed the changes among bulk Ge–Ga–Se glasses, but among like tellurides it did worse than assuming none. Other temperatures are unchecked, and many such glasses soften or crystallise below 600 K.", "at_300_k_w_per_m_k": 0.128, "along_x_y_and_z_at_300_k_w_per_m_k": [0.121, 0.122, 0.14], "by_temperature_w_per_m_k": {"100 K": 0.12, "150 K": 0.124, "200 K": 0.126, "250 K": 0.127, "300 K": 0.128, "400 K": 0.128, "500 K": 0.128, "600 K": 0.129}}, "dielectric_response": {"method": "Perturbation theory in r²SCAN+rVV10 by our DFT code, on one shifted k-point, with the ions' part from the harmonic modes at Γ. One soft mode can dominate that part in a cell.", "known_error": "These weren't checked against measurements, and defect levels in a quenched cell's gap can inflate them. In 99 chalcogenide cells the electronic constant was a median 6% above that of a method in VASP, and the static one 9%. In this cell, the program warned that the k-points may be too few for this response.", "electronic_dielectric_constant": 8.04, "static_dielectric_constant": 12.2, "mean_born_charges_e": {"Ge": 2.39, "Se": -0.39, "Te": 0.76}}, "run_times": ["r²SCAN+rVV10 relaxation, perturbation theory with a field and Allen–Feldman sums in our DFT code (100 atoms): 1,182 s on 16 vCPUs (AMD EPYC)."]}